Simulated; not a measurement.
{"formula": "Na2ErBiS4", "space_group": "P2/m", "property": "effective masses", "method": {"name": "r²SCAN without spin–orbit coupling or phonons, as the bare bands' conductivity masses, averaged over each edge's carriers at 300 K", "program": "Our DFT code and BoltzTraP2 26.3.1", "known_error": "Without spin–orbit coupling, masses in compounds of Tl, Pb, Bi, Po or At can be far off, and in our tests on two lead chalcogenides were about four times the measured ones or more."}, "notes": ["A carrier's mass is the harmonic mean over directions.", "The distance to the next band is the least at one k-point, among the states within 0.1 eV of the edge.", "Spin–orbit coupling on its heavy atoms can change the masses markedly.", "Real 4f levels, which are left out, can lie within the gap, and then take the place of a band edge.", "Coordinates of k are in the reciprocal axes of the conventional cell.", "The remaining notes are on the crystal's structure and ground state.", "Er is calculated as trivalent, with its 4f electrons held in the core, so their moment and levels are left out. Its PAW file is pslibrary's, regenerated with an added f projector that was set by agreement with VASP.", "Without spin–orbit coupling, the gap in r²SCAN of a compound of Pb, Bi or Po can be far wider than the real one, as it is in PbTe and Bi₂Te₃.", "With spin–orbit coupling a gap in r²SCAN is usually too narrow, so it needn't be nearer the real one than the gap without.", "The ground state's values with spin–orbit coupling are our DFT code's without it, plus the changes that VASP finds in r²SCAN, since our DFT code can't add it with our PAW files that hold 4f electrons in the core."], "caution": "The crystal's structure or ground state is in some doubt; see the notes after the results.", "values": {"electron_mass_mₑ": 0.44, "electron_masses_by_direction_mₑ": {"along b": 0.23, "along a": 0.44, "normal to the ab plane": 4.5}, "electron_density_of_states_mass_mₑ": 0.79, "effective_density_of_conduction_states_at_300_K_per_cm3": 1.8e+19, "conduction_bottom_at": "zone-boundary point k = (0, 0, 0.5)", "distance_to_the_next_conduction_band_eV": 0.32, "hole_mass_mₑ": 0.73, "hole_masses_by_direction_mₑ": {"at 3° from a": 0.33, "along b": 1.6, "at 3° from the normal to the ab plane": 2.0}, "hole_density_of_states_mass_mₑ": 1.1, "effective_density_of_valence_states_at_300_K_per_cm3": 2.9e+19, "valence_top_at": "zone-boundary point k = (0, 0.5, 0)", "distance_to_the_next_valence_band_eV": 0.6}, "structure": {"cell": {"a": 6.95, "b": 3.984, "c": 7.041, "beta": 109.04}, "sites": [["Na", "1a", 0, 0, 0], ["Na", "1e", 0.5, 0.5, 0], ["Er", "1f", 0, 0.5, 0.5], ["Bi", "1g", 0.5, 0, 0.5], ["S", "2m", 0.2346, 0, 0.7279], ["S", "2n", 0.2453, 0.5, 0.2654]], "relaxed_in": "r²SCAN", "starting_structure": "a calculated one from the Alexandria database"}, "ground_state": {"method": "r²SCAN", "program": "our DFT code", "energy_above_hull_meV_per_atom": 3, "magnetic_order_without_4f_moments": "none"}, "notes_on_the_results": {"notes": ["The remaining notes are on the crystal's structure and ground state.", "The ground state's band edges weren't searched for again with spin–orbit coupling, so its gap with that may be too wide."]}, "run_times": {"this_property": ["Our DFT code, r²SCAN single point with band energies (8 atoms, 54 k-points, bands at 88 k-points): 14 s on 4 vCPUs (Intel Xeon).", "Our DFT code, r²SCAN single point with band energies, 4 runs (8 atoms, 54 k-points): from 7 s (bands at 278 k-points) to 9 s (bands at 320 k-points) on 16 vCPUs (Intel Xeon), summing to 34 s.", "BoltzTraP2, band interpolation and Boltzmann transport (8 atoms, 3 bands, 587 irreducible k-points): 7 s on 4 vCPUs (AMD EPYC).", "Together these used 10 vCPU-minutes."]}}